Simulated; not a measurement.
{"formula": "Ba3RhZn3", "space_group": "C2/m", "property": "orbital make-up of the electronic states", "method": {"name": "r²SCAN, with Löwdin's projections of the states", "program": "our DFT code", "known_error": "In our tests on 61 crystals, our DFT code and VASP agreed within 0.05 eV on a centre and 1 point on a share nine times in ten, but another choice of orbitals often changes a share by 10 to 60% of itself, and typically moves a centre by 0.1 eV, or by 0.3 for an early metal's d and 0.7 for a metal's p."}, "notes": ["Our DFT code projects the states on free atoms' orbitals, made orthogonal by Löwdin's method, and our own script averages over energy, so counts and shares are approximate.", "A shell's centre is the mean energy of the middle 80% of its filled states, over all its element's atoms, and its marks are the means around their 10% and 90% points. Its count includes its share of the bonds, so a formally empty shell has one too.", "In our tests against measurement (in arXiv:1505.05245 and arXiv:2007.11150), r²SCAN put the d states of Zn and Cd 1.6 to 3.2 eV too high.", "Energies are from the Fermi level, and states are counted down to −12 eV, or −17 for Ba 5p and Zn 3d. A shell may have gaps between its marks, so its centre is a mean and needn't be a level. Weight in a distant band can pull a mark far out, and the centre too.", "Densities of states are of both spins, and are converged to about 5%, except beside narrow peaks and in dips. Those at the Fermi level are averaged over about 0.1 eV, so beside a steep edge they take in its tail.", "The rest of the states lies in shells that aren't named, such as most elements' outer s, or in no orbital, as between the atoms. Most metals' empty p shells aren't projected on, so their neighbours' counts and shares take in part of that weight.", "The empty d shell of Ba is projected on for the shares, and not for the counts.", "The d shell of Ba is wide enough to take in part of the neighbours' states, so its weight at the Fermi level can be too high.", "These states are calculated without spin–orbit coupling, which would split Ba 5p."], "structure": {"cell": {"a": 12.192, "b": 4.404, "c": 16.493, "beta": 106.47}, "sites": [["Ba", "4i", 0.0234, 0, 0.3947], ["Ba", "4i", 0.1022, 0, 0.922], ["Ba", "4i", 0.2582, 0, 0.2499], ["Rh", "4i", 0.2819, 0, 0.6159], ["Zn", "4i", 0.3001, 0, 0.4632], ["Zn", "4i", 0.396, 0, 0.9123], ["Zn", "4i", 0.4407, 0, 0.7576]], "relaxed_in": "r²SCAN", "starting_structure": "a calculated one from the Alexandria database"}, "values": {"filled_shells": {"Ba 5p": {"electrons_per_atom": 6.0, "centre_eV": -14.12, "lower_mark_eV": -14.5, "upper_mark_eV": -13.8}, "Rh 4d": {"electrons_per_atom": 9.0, "centre_eV": -1.84, "lower_mark_eV": -3.0, "upper_mark_eV": -1.2}, "Zn 3d": {"electrons_per_atom": 10.0, "centre_eV": -7.26, "lower_mark_eV": -7.4, "upper_mark_eV": -7.1}}, "states_at_the_fermi_level_per_eV_per_atom": 0.56, "mean_states_per_eV_per_atom_in_ranges_from_the_fermi_level": {"−1.5 to 0 eV": 0.6, "−0.3 to 0 eV": 0.67, "0 to 0.3 eV": 0.59, "0 to 1.5 eV": 0.9}, "shares_at_the_fermi_level_percent": {"Ba 5d": 57, "Rh 4d": 10, "the rest": 33}, "states_at_the_fermi_level_per_eV_per_atom_of_its_element": {"Ba 5d": 0.74, "Rh 4d": 0.39, "Zn 3d": 0.006}}, "ground_state": {"method": "r²SCAN", "program": "our DFT code", "energy_above_hull_meV_per_atom": 41, "magnetic_order": "none"}, "notes_on_the_results": {"notes": ["Within 1.5 eV of the Fermi level the density of states, per eV and atom and averaged over about 0.1 eV, is highest (1.37) at the lower end of that range. Within 1.5 eV of the Fermi level it is lowest (0.35) at −1.10 eV."]}, "run_times": {"this_property": ["Our DFT code, r²SCAN single point with density of states, 2 runs (14 atoms, 9×9×9 k-mesh, 16×16×16 k-mesh for the density of states): 5.1 to 5.9 min each on 16 vCPUs (AMD EPYC).", "Of these, the runs added for the analysis of the shells (methods run: r²SCAN) used 94 vCPU-minutes.", "Of these, the runs added for the analysis of the Fermi level (methods run: r²SCAN) used 82 vCPU-minutes.", "A calculation may also rest on runs that weren't added for it."]}}